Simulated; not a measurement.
{"formula": "Ga2Te5", "space_group": "C2/m", "property": "dielectric response", "method": {"name": "r²SCAN perturbation theory for the field, and r²SCAN+rVV10 finite displacements for the vibrations, at 0 K", "program": "dft", "known_error": "In our tests against measurements, in r²SCAN, electronic permittivities of main-group and closed-shell compounds were typically 4% too high (65 crystals), and static ones from 20 to 40 were 16% off (20, mostly measured at room temperature)."}, "notes": ["In our tests on crystals that have gaps under 1.5 eV and no Pb or Bi, the electronic permittivity was up to 40% off.", "The indices and the reflectance, at normal incidence, hold well below the gap and above the vibrations, and the polarisability is by Clausius and Mossotti's relation. A single permittivity is a mean over directions, and the single index and the reflectance follow from the mean electronic permittivity. The principal indices are listed lowest first, and the birefringence is their spread.", "Tensors have x along a and y in the plane of a and b, and a Born tensor is that of the atom at its site's listed position, with a row for each direction of the field. An element's sites are numbered in the structure's order.", "The listed frequencies are harmonic, at Γ and transverse, with each degenerate set given once. Stability away from Γ wasn't calculated.", "The values leave out spin–orbit coupling.", "The remaining notes are on the crystal's structure and ground state.", "Without spin–orbit coupling, a narrow gap in r²SCAN+rVV10 of a compound of Sb, Te, Hg or Tl can be too wide as well as too narrow."], "caution": "Some of these results are doubtful; see the notes after them.", "structure": {"cell": {"a": 13.363, "b": 4.172, "c": 9.955, "beta": 126.14}, "sites": [["Ga", "4i", 0.3773, 0, 0.5954], ["Te", "2a", 0, 0, 0], ["Te", "4i", 0.1819, 0, 0.6084], ["Te", "4i", 0.4085, 0, 0.1226]], "relaxed_in": "r²SCAN+rVV10", "starting_structure": "a calculated one from the Alexandria database"}, "values": {"static_permittivity": 30.4, "electronic_permittivity": 12.2, "ionic_permittivity": 18.2, "refractive_index": 3.5, "principal_refractive_indices": [2.948, 3.356, 4.098], "birefringence": 1.15, "reflectance_below_the_gap": 0.309, "electronic_polarisability_Å3_per_formula_unit": 42.2, "static_permittivity_tensor": [[10.7, 0, -1.4], [0, 67.0, 0], [-1.4, 0, 13.6]], "electronic_permittivity_tensor": [[9.52, 0, -1.21], [0, 16.8, 0], [-1.21, 0, 10.4]], "born_charges_e": [{"site": "Ga", "mean": 2.38, "tensor": [[1.35, 0, -0.08], [0, 2.94, 0], [1.07, 0, 2.85]]}, {"site": "Te1", "mean": 3.04, "tensor": [[1.73, 0, -1.44], [0, 7.75, 0], [-2.53, 0, -0.37]]}, {"site": "Te2", "mean": -1.67, "tensor": [[-1.28, 0, 0.12], [0, -2.59, 0], [-0.33, 0, -1.12]]}, {"site": "Te3", "mean": -2.23, "tensor": [[-0.94, 0, 0.68], [0, -4.22, 0], [0.52, 0, -1.54]]}], "infrared_active_frequencies_cm-1": [44, 47, 64, 90, 117, 143, 163, 202, 232], "permittivity_that_each_adds": [2.61, 0.04, 13.3, 0.17, 0.26, 0.52, 0.82, 0.15, 0.3], "other_optical_frequencies_cm-1": [51, 66, 85, 103, 116, 137, 161, 166, 250], "highest_polar_longitudinal_frequency_cm-1": 244}, "ground_state": {"method": "r²SCAN+rVV10", "program": "dft", "energy_above_hull_meV_per_atom": 7, "magnetic_order": "none"}, "notes_on_the_results": {"notes": ["Light that passes straight through the layers has indices of 3.165 and 4.098, which differ by 0.933. The least direct gap is only 0.88 eV in r²SCAN+rVV10, whose gaps are usually too narrow, so the electronic permittivity and the figures that grow with it may be too large. In our tests r²SCAN's ε∞ was 7% above measurement in GaAs, but 29% in Cu₂O, whose band edge has d states.", "For a field straight across the layers the static permittivity is 11.0. Of the 18.2 that the ions add to the mean permittivity, 13.3 comes from the vibration at 64 cm⁻¹ (kinetic energy 96% Te) and 2.61 from that at 44 cm⁻¹ (84% Te and 16% Ga). The polar vibrations' mean frequency, weighted by what each adds and taken over inverse squares, is 62 cm⁻¹.", "The lowest optical vibration's kinetic energy is 84% Te and 16% Ga, and the highest one's 77% Ga and 23% Te.", "The structure's symmetry forbids piezoelectricity.", "The remaining notes are on the crystal's structure and ground state.", "The crystal lies 7 meV per atom above another structure of this formula, one from the Materials Project in space group I4/m."]}, "run_times": {"this_property": ["r²SCAN+rVV10 finite-difference Γ-point phonons with their ground state (7 atoms, 108 k-points): 47 s on 16 vCPUs (AMD EPYC).", "r²SCAN DFPT permittivity and Born charges with their ground state (7 atoms, 108 k-points, 375-point k-mesh for the density and further k-points of its own for the field's response): 70 s on 16 vCPUs (AMD EPYC).", "Together these used 31 vCPU-minutes."]}}